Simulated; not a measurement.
{"material": "YB₂ on 4H-SiC(000-1)", "family": "contacts to silicon carbide", "design": {"semiconductor": "4H-SiC", "face": "(000-1)", "contact": "YB2"}, "name": "YB₂ on 4H-SiC(000-1)", "semiconductor": "4H-SiC", "semiconductor_face": "(000-1)", "contact": "YB2", "contact_structure": "relaxed from COD 1510853", "contact_space_group": "P6/mmm", "spin": "none, so any magnetic order is left out", "terminating_element": null, "segregated_element": null, "method": "Periodic cells of alternating semiconductor and contact, each with two interfaces and its own orientation of the contact, which takes the strain. The learned potential PET-MAD chose each cell's endings and arrangement. Our DFT code then relaxed all but the semiconductor's middle in r²SCAN (PAW, 480 eV). A barrier joins r²SCAN's Fermi level to the bulk's HSE06 band edges through the electrostatic potential in that middle, with spin–orbit coupling in the valence edge. It is the named face's, and the interface energy is the mean of that face's and the opposite one's. The interface energy is against the bulk semiconductor and the strained contact, whose strain energy is the learned potential's, at the chemical potentials given, which are in the middle of any range that is left free, and against the pure element for any added atoms. That with no reservoir has each cell at the potentials that favour it least, of those that the two crystals allow. A relaxation has settled once its forces are under 0.12 eV/Å and the next step promises under 0.03 eV, or once they are under 0.35 eV/Å and two steps have gained under 0.03 eV.", "check_against_measurements": {"summary": "This method failed its comparison with measurements on such contacts. Against 8 published barriers of cleanly laid or reacted contacts on bare 6H-SiC, it was 0.39 eV off (root mean square), and 0.18 eV too high on average. Seven more, on oxygen-covered 3C-SiC, were 0.71 eV too low. Over all 15, the difference between two contacts was 0.51 eV off, which is worse than the 0.41 eV of predicting none, and had the right sign in only 12 of 23 pairs that differ by 0.2 eV or more. Most compounds, and interface energies, are unchecked. The calculated gaps are 0.11 to 0.14 eV under the measured ones in Hara's thesis (Kyoto University). So these values are this method's, and aren't known to be a real contact's.", "properties": {}}, "notes": ["on this polar face the barrier is rough, as the potential's slope in the semiconductor's middle is followed in a straight line to the face", "every interface is clean and at 0 K; the search lets the outer 3 to 4 Å of each crystal mix, which for a reactive metal can take up most or all of the contact, as that may be only 11 Å thick", "the search is short and can miss the lowest arrangement, and the barriers have no image lowering or band bending", "the k-mesh is shifted to leave out the zone's centre, so states at a band's very edge aren't sampled; a negative barrier means that the Fermi level lies in the band, and its size is rough", "VASP supplied the band edges' small steps from the k-mesh to the true extrema, and the spin–orbit shift", "the search could add or remove outer atoms, so the element that meets the contact needn't be the one that usually ends this face"], "electron_barrier_eV": 2.23, "hole_barrier_eV": 0.91, "hse06_band_gap_eV": 3.14, "interface_energy_J_per_m2": 1.74, "interface_energy_with_no_reservoir_J_per_m2": 2.32, "values_are": "means over the cells", "cells_without_a_result": 0, "barrier_standard_error_eV": 0.16, "barrier_standard_error_is": "from the 0.27 eV by which such a contact's cells usually scatter", "chemical_potentials_against_the_elements_eV": {"Si": -0.36, "C": -0.36, "Y": -0.96, "B": -0.48}, "cells": [{"contact_face": "(0001)", "contact_strains_percent": [5.7, 5.7], "area_angstrom2": 73.7, "formula": "C81B42Si81Y28", "electron_barrier_eV": 2.15, "hole_barrier_eV": 0.99, "interface_energy_J_per_m2": 1.45, "rough_electron_barrier_at_the_opposite_face_eV": 1.84, "k_mesh": [4, 4, 1], "largest_force_eV_per_angstrom": 0.11, "relaxation_settled": true, "thickest_mixed_layer_angstrom": 0.0, "contact_atoms": 70, "contact_atoms_over_3.6_angstrom_from_the_semiconductors": 56, "structure_from_the_learned_potential": {"lattice_angstrom": [[9.227, 0.0, 0.0], [4.614, 7.991, 0.0], [-1.704, 1.89, 36.798]], "species": ["B", "B", "B", "B", "B", "B", "B", "B", "B", "B", "B", "B", "B", "B", "Y", "Y", "Y", "Y", "Y", "Y", "Y", "Si", "Si", "Si", "Si", "Si", "Si", "Si", "Si", "Si", "C", "C", "C", "C", "C", "C", "C", "C", "C", "Si", "Si", "Si", "Si", "Si", "Si", "Si", "Si", "Si", "C", "C", "C", "C", "C", "C", "C", "C", "C", "Si", "Si", "Si", "Si", "Si", "Si", "Si", "Si", "Si", "C", "C", "C", "C", "C", "C", "C", "C", "C", "Si", "Si", "Si", "Si", "Si", "Si", "Si", "Si", "Si", "C", "C", "C", "C", "C", "C", "C", "C", "C", "Si", "Si", "Si", "Si", "Si", "Si", "Si", "Si", "Si", "C", "C", "C", "C", "C", "C", "C", "C", "C", "Si", "Si", "Si", "Si", "Si", "Si", "Si", "Si", "Si", "C", "C", "C", "C", "C", "C", "C", "C", "C", "Si", "Si", "Si", "Si", "Si", "Si", "Si", "Si", "Si", "C", "C", "C", "C", "C", "C", "C", "C", "C", "Si", "Si", "Si", "Si", "Si", "Si", "Si", "Si", "Si", "C", "C", "C", "C", "C", "C", "C", "C", "C", "Si", "Si", "Si", "Si", "Si", "Si", "Si", "Si", "Si", "C", "C", "C", "C", "C", "C", "C", "C", "C", "Y", "Y", "Y", "Y", "Y", "Y", "Y", "B", "B", "B", "B", "B", "B", "B", "B", "B", "B", "B", "B", "B", "B", "Y", "Y", "Y", "Y", "Y", "Y", "Y", "B", "B", "B", "B", "B", "B", "B", "B", "B", "B", "B", "B", "B", "B", "Y", "Y", "Y", "Y", "Y", "Y", "Y"], "cartesian_positions_angstrom": [[2.828, 0.601, -14.88], [6.764, 5.244, -14.88], [13.43, 7.507, -14.879], [2.174, 2.546, -14.879], [12.078, 5.97, -14.877], [6.139, 7.117, -14.876], [8.771, 4.838, -14.876], [3.51, 4.063, -14.876], [10.096, 6.37, -14.873], [9.413, 2.927, -14.874], [4.841, 0.22, -14.873], [5.427, 3.699, -14.873], [8.143, 1.45, -14.872], [6.137, 1.786, -14.866], [4.109, 2.052, -13.104], [11.534, 7.899, -13.1], [7.361, 3.408, -13.09], [10.75, 4.451, -13.087], [0.918, 1.065, -12.991], [8.12, 6.666, -12.99], [4.759, 5.628, -12.989], [6.244, 5.305, -10.435], [13.772, 7.929, -10.434], [1.568, 2.695, -10.436], [12.265, 5.342, -10.436], [9.236, 5.297, -10.433], [3.054, 0.098, -10.43], [7.751, 2.571, -10.339], [4.669, 2.759, -10.338], [10.658, 7.996, -10.336], [4.641, 6.16, -9.833], [7.726, 6.273, -9.831], [1.474, 0.899, -9.831], [9.252, 3.54, -9.746], [10.739, 6.21, -9.745], [3.083, 3.584, -9.748], [6.243, 3.556, -9.741], [7.649, 0.813, -9.732], [4.569, 0.967, -9.731], [7.706, 6.238, -7.907], [4.622, 6.194, -7.908], [1.514, 0.898, -7.907], [9.239, 3.553, -7.864], [10.76, 6.211, -7.864], [3.073, 3.563, -7.865], [6.185, 3.555, -7.856], [7.676, 0.864, -7.852], [4.599, 0.916, -7.852], [6.15, 7.107, -7.292], [4.628, 4.433, -7.259], [12.313, 7.08, -7.254], [9.214, 1.772, -7.256], [7.708, 4.464, -7.256], [9.228, 7.12, -7.257], [3.05, 1.783, -7.254], [6.152, 1.779, -7.24], [10.766, 4.442, -7.234], [6.152, 1.778, -5.347], [7.696, 4.45, -5.356], [9.226, 7.11, -5.356], [9.224, 1.775, -5.356], [10.765, 4.442, -5.347], [12.308, 7.096, -5.355], [3.065, 1.779, -5.355], [4.618, 4.441, -5.357], [6.152, 7.105, -5.372], [7.688, 0.884, -4.723], [9.226, 3.551, -4.722], [10.764, 6.219, -4.722], [1.533, 0.885, -4.726], [3.078, 3.554, -4.722], [4.62, 6.215, -4.726], [4.608, 0.894, -4.723], [6.157, 3.556, -4.724], [7.689, 6.222, -4.726], [7.69, 0.888, -2.832], [9.227, 3.552, -2.832], [10.765, 6.215, -2.832], [1.538, 0.888, -2.832], [3.076, 3.552, -2.832], [4.614, 6.215, -2.832], [4.614, 0.888, -2.832], [6.152, 3.552, -2.832], [7.69, 6.215, -2.832], [0.0, 0.0, -2.209], [1.538, 2.664, -2.209], [3.076, 5.327, -2.209], [3.076, 0.0, -2.209], [4.614, 2.664, -2.209], [6.152, 5.327, -2.209], [6.152, 0.0, -2.209], [7.69, 2.664, -2.209], [9.227, 5.327, -2.209], [0.0, 0.0, -0.315], [1.538, 2.664, -0.315], [3.076, 5.327, -0.315], [3.076, 0.0, -0.315], [4.614, 2.664, -0.315], [6.152, 5.327, -0.315], [6.152, 0.0, -0.315], [7.69, 2.664, -0.315], [9.227, 5.327, -0.315], [7.69, 0.888, 0.315], [9.227, 3.552, 0.315], [10.765, 6.215, 0.315], [1.538, 0.888, 0.315], [3.076, 3.552, 0.315], [4.614, 6.215, 0.315], [4.614, 0.888, 0.315], [6.152, 3.552, 0.315], [7.69, 6.215, 0.315], [7.69, 0.888, 2.203], [9.227, 3.552, 2.203], [10.765, 6.215, 2.203], [1.538, 0.888, 2.203], [3.076, 3.552, 2.203], [4.614, 6.215, 2.203], [4.614, 0.888, 2.203], [6.152, 3.552, 2.203], [7.69, 6.215, 2.203], [6.152, 1.776, 2.826], [7.69, 4.44, 2.826], [9.227, 7.103, 2.826], [9.227, 1.776, 2.826], [10.765, 4.44, 2.826], [12.303, 7.103, 2.826], [3.076, 1.776, 2.826], [4.614, 4.44, 2.826], [6.152, 7.103, 2.826], [6.15, 1.773, 4.723], [7.69, 4.439, 4.72], [9.229, 7.101, 4.725], [9.226, 1.775, 4.727], [10.767, 4.44, 4.727], [12.302, 7.104, 4.726], [3.076, 1.775, 4.729], [4.613, 4.44, 4.722], [6.151, 7.104, 4.725], [7.685, 0.887, 5.359], [9.226, 3.554, 5.352], [10.766, 6.216, 5.362], [1.535, 0.886, 5.354], [3.08, 3.554, 5.355], [4.612, 6.215, 5.354], [4.616, 0.883, 5.357], [6.152, 3.551, 5.346], [7.689, 6.211, 5.35], [6.152, 3.545, 7.233], [7.691, 6.214, 7.24], [9.233, 3.555, 7.244], [4.604, 6.218, 7.247], [3.078, 3.552, 7.251], [4.618, 0.874, 7.253], [7.683, 0.881, 7.255], [10.769, 6.217, 7.26], [1.532, 0.886, 7.253], [10.767, 2.67, 7.841], [7.688, 7.98, 7.845], [4.626, 2.653, 7.85], [6.145, 5.321, 7.851], [7.69, 2.666, 7.856], [13.825, 7.986, 7.866], [9.229, 5.334, 7.872], [12.303, 5.33, 7.88], [10.768, 7.982, 7.901], [6.156, 5.328, 9.741], [7.677, 2.67, 9.752], [1.549, 2.655, 9.752], [4.613, 2.658, 9.752], [7.67, 7.979, 9.753], [9.232, 5.301, 9.78], [9.232, 0.022, 9.783], [3.105, 5.327, 9.797], [6.132, -0.003, 9.828], [1.53, 0.902, 10.286], [3.107, 3.526, 10.344], [9.262, 3.553, 10.388], [4.57, 0.852, 10.396], [7.66, 6.206, 10.427], [4.623, 6.239, 10.451], [7.677, 0.928, 10.456], [6.153, 3.54, 10.462], [10.783, 6.19, 10.502], [12.357, 7.393, 12.396], [9.066, 6.431, 12.45], [11.538, 4.109, 12.491], [5.157, 1.854, 12.499], [5.753, 5.18, 12.499], [8.343, 2.858, 12.519], [1.849, 0.591, 12.577], [10.353, 2.525, 14.292], [9.04, 0.979, 14.298], [3.124, 2.186, 14.299], [10.387, 7.882, 14.301], [4.391, 3.694, 14.305], [3.76, 5.565, 14.306], [5.079, 7.087, 14.307], [3.817, 0.274, 14.312], [9.656, 4.46, 14.316], [7.738, 4.831, 14.316], [7.082, 6.69, 14.323], [7.079, 1.353, 14.325], [11.01, 5.981, 14.329], [6.42, 3.314, 14.337], [1.801, 0.629, 16.224], [5.095, 1.783, 16.228], [8.385, 2.911, 16.228], [5.744, 5.199, 16.23], [2.441, 4.061, 16.227], [9.047, 6.348, 16.231], [12.341, 7.477, 16.23], [9.049, 1.012, 18.12], [3.117, 2.155, 18.12], [6.413, 3.303, 18.125], [3.768, 5.577, 18.124], [9.702, 4.441, 18.122], [7.069, 6.722, 18.123], [10.366, 7.868, 18.122], [5.091, 7.104, 18.121], [3.776, 0.258, 18.122], [7.071, 1.396, 18.123], [4.428, 3.679, 18.123], [10.364, 2.531, 18.119], [7.726, 4.82, 18.123], [11.022, 5.96, 18.126], [1.796, 0.628, 20.012], [5.1, 1.778, 20.014], [8.39, 2.919, 20.014], [5.742, 5.207, 20.014], [2.45, 4.049, 20.014], [9.045, 6.343, 20.012], [12.337, 7.486, 20.014]]}, "structure_relaxed_in_r2scan": {"lattice_angstrom": [[9.227, 0.0, 0.0], [4.614, 7.991, 0.0], [-1.714, 1.895, 36.768]], "species": ["B", "B", "B", "B", "B", "B", "B", "B", "B", "B", "B", "B", "B", "B", "Y", "Y", "Y", "Y", "Y", "Y", "Y", "Si", "Si", "Si", "Si", "Si", "Si", "Si", "Si", "Si", "C", "C", "C", "C", "C", "C", "C", "C", "C", "Si", "Si", "Si", "Si", "Si", "Si", "Si", "Si", "Si", "C", "C", "C", "C", "C", "C", "C", "C", "C", "Si", "Si", "Si", "Si", "Si", "Si", "Si", "Si", "Si", "C", "C", "C", "C", "C", "C", "C", "C", "C", "Si", "Si", "Si", "Si", "Si", "Si", "Si", "Si", "Si", "C", "C", "C", "C", "C", "C", "C", "C", "C", "Si", "Si", "Si", "Si", "Si", "Si", "Si", "Si", "Si", "C", "C", "C", "C", "C", "C", "C", "C", "C", "Si", "Si", "Si", "Si", "Si", "Si", "Si", "Si", "Si", "C", "C", "C", "C", "C", "C", "C", "C", "C", "Si", "Si", "Si", "Si", "Si", "Si", "Si", "Si", "Si", "C", "C", "C", "C", "C", "C", "C", "C", "C", "Si", "Si", "Si", "Si", "Si", "Si", "Si", "Si", "Si", "C", "C", "C", "C", "C", "C", "C", "C", "C", "Si", "Si", "Si", "Si", "Si", "Si", "Si", "Si", "Si", "C", "C", "C", "C", "C", "C", "C", "C", "C", "Y", "Y", "Y", "Y", "Y", "Y", "Y", "B", "B", "B", "B", "B", "B", "B", "B", "B", "B", "B", "B", "B", "B", "Y", "Y", "Y", "Y", "Y", "Y", "Y", "B", "B", "B", "B", "B", "B", "B", "B", "B", "B", "B", "B", "B", "B", "Y", "Y", "Y", "Y", "Y", "Y", "Y"], "cartesian_positions_angstrom": [[2.847, 0.586, -14.878], [6.763, 5.253, -14.886], [13.451, 7.529, -14.883], [2.18, 2.558, -14.876], [12.06, 5.97, -14.867], [6.145, 7.109, -14.84], [8.771, 4.823, -14.872], [3.516, 4.056, -14.849], [10.113, 6.384, -14.847], [9.419, 2.931, -14.852], [4.839, 0.202, -14.87], [5.408, 3.701, -14.864], [8.169, 1.447, -14.867], [6.139, 1.787, -14.846], [4.126, 2.017, -13.055], [11.567, 7.924, -13.056], [7.341, 3.414, -13.056], [10.748, 4.453, -13.028], [0.957, 1.065, -12.933], [8.114, 6.644, -12.936], [4.75, 5.648, -12.941], [6.263, 5.308, -10.446], [13.763, 7.907, -10.444], [1.56, 2.7, -10.435], [12.263, 5.337, -10.437], [9.236, 5.295, -10.437], [3.039, 0.117, -10.447], [7.758, 2.548, -10.366], [4.684, 2.784, -10.363], [10.628, 7.992, -10.366], [4.646, 6.146, -9.827], [7.731, 6.286, -9.827], [1.457, 0.9, -9.829], [9.244, 3.538, -9.73], [10.738, 6.208, -9.732], [3.081, 3.58, -9.734], [6.259, 3.559, -9.736], [7.64, 0.796, -9.736], [4.558, 0.981, -9.735], [7.71, 6.246, -7.905], [4.625, 6.185, -7.904], [1.501, 0.897, -7.904], [9.236, 3.556, -7.858], [10.76, 6.208, -7.859], [3.069, 3.562, -7.859], [6.193, 3.558, -7.859], [7.671, 0.853, -7.86], [4.59, 0.925, -7.86], [6.151, 7.107, -7.289], [4.631, 4.427, -7.254], [12.316, 7.074, -7.25], [9.205, 1.771, -7.253], [7.709, 4.471, -7.249], [9.231, 7.128, -7.253], [3.041, 1.782, -7.251], [6.152, 1.778, -7.243], [10.765, 4.442, -7.223], [6.152, 1.777, -5.35], [7.696, 4.452, -5.353], [9.227, 7.112, -5.355], [9.221, 1.774, -5.354], [10.765, 4.441, -5.341], [12.308, 7.093, -5.354], [3.062, 1.778, -5.354], [4.62, 4.437, -5.355], [6.151, 7.105, -5.369], [7.687, 0.882, -4.725], [9.226, 3.551, -4.721], [10.763, 6.219, -4.721], [1.531, 0.886, -4.726], [3.078, 3.553, -4.721], [4.619, 6.213, -4.727], [4.609, 0.895, -4.725], [6.158, 3.554, -4.724], [7.689, 6.224, -4.726], [7.69, 0.888, -2.832], [9.227, 3.552, -2.832], [10.765, 6.215, -2.832], [1.538, 0.888, -2.832], [3.076, 3.552, -2.832], [4.614, 6.215, -2.832], [4.614, 0.888, -2.832], [6.152, 3.552, -2.832], [7.69, 6.215, -2.832], [0.0, 0.0, -2.209], [1.538, 2.664, -2.209], [3.076, 5.327, -2.209], [3.076, 0.0, -2.209], [4.614, 2.664, -2.209], [6.152, 5.327, -2.209], [6.152, 0.0, -2.209], [7.69, 2.664, -2.209], [9.227, 5.327, -2.209], [0.0, 0.0, -0.315], [1.538, 2.664, -0.315], [3.076, 5.327, -0.315], [3.076, 0.0, -0.315], [4.614, 2.664, -0.315], [6.152, 5.327, -0.315], [6.152, 0.0, -0.315], [7.69, 2.664, -0.315], [9.227, 5.327, -0.315], [7.69, 0.888, 0.315], [9.227, 3.552, 0.315], [10.765, 6.215, 0.315], [1.538, 0.888, 0.315], [3.076, 3.552, 0.315], [4.614, 6.215, 0.315], [4.614, 0.888, 0.315], [6.152, 3.552, 0.315], [7.69, 6.215, 0.315], [7.69, 0.888, 2.203], [9.227, 3.552, 2.203], [10.765, 6.215, 2.203], [1.538, 0.888, 2.203], [3.076, 3.552, 2.203], [4.614, 6.215, 2.203], [4.614, 0.888, 2.203], [6.152, 3.552, 2.203], [7.69, 6.215, 2.203], [6.152, 1.776, 2.826], [7.69, 4.44, 2.826], [9.227, 7.103, 2.826], [9.227, 1.776, 2.826], [10.765, 4.44, 2.826], [12.303, 7.103, 2.826], [3.076, 1.776, 2.826], [4.614, 4.44, 2.826], [6.152, 7.103, 2.826], [6.152, 1.771, 4.722], [7.691, 4.437, 4.719], [9.229, 7.099, 4.724], [9.228, 1.775, 4.726], [10.769, 4.438, 4.726], [12.303, 7.102, 4.725], [3.077, 1.772, 4.727], [4.615, 4.438, 4.721], [6.151, 7.101, 4.723], [7.687, 0.887, 5.359], [9.228, 3.554, 5.353], [10.767, 6.213, 5.362], [1.536, 0.884, 5.353], [3.083, 3.55, 5.355], [4.613, 6.212, 5.354], [4.618, 0.88, 5.356], [6.154, 3.548, 5.348], [7.689, 6.208, 5.351], [6.155, 3.541, 7.232], [7.692, 6.213, 7.238], [9.24, 3.555, 7.243], [4.603, 6.215, 7.244], [3.081, 3.545, 7.249], [4.619, 0.868, 7.249], [7.688, 0.88, 7.253], [10.772, 6.215, 7.258], [1.536, 0.885, 7.247], [10.771, 2.667, 7.844], [7.689, 7.976, 7.846], [4.632, 2.643, 7.857], [6.143, 5.316, 7.855], [7.698, 2.668, 7.862], [13.827, 7.983, 7.865], [9.23, 5.338, 7.879], [12.304, 5.324, 7.882], [10.774, 7.979, 7.9], [6.153, 5.322, 9.734], [7.683, 2.675, 9.748], [1.557, 2.647, 9.75], [4.614, 2.647, 9.749], [7.663, 7.972, 9.746], [9.232, 5.296, 9.78], [9.241, 0.022, 9.774], [3.108, 5.313, 9.792], [6.137, -0.001, 9.822], [1.532, 0.895, 10.292], [3.12, 3.514, 10.358], [9.28, 3.561, 10.408], [4.572, 0.827, 10.413], [7.646, 6.198, 10.439], [4.618, 6.234, 10.462], [7.682, 0.937, 10.464], [6.159, 3.533, 10.481], [10.794, 6.188, 10.522], [12.362, 7.372, 12.324], [9.066, 6.47, 12.399], [11.497, 4.116, 12.453], [5.152, 1.885, 12.467], [5.774, 5.195, 12.464], [8.329, 2.843, 12.492], [1.846, 0.614, 12.569], [10.346, 2.549, 14.265], [9.008, 0.958, 14.286], [3.136, 2.204, 14.292], [10.396, 7.895, 14.281], [4.371, 3.718, 14.298], [3.744, 5.556, 14.292], [5.065, 7.1, 14.296], [3.832, 0.304, 14.299], [9.628, 4.485, 14.313], [7.748, 4.848, 14.286], [7.068, 6.685, 14.315], [7.082, 1.333, 14.324], [11.006, 6.001, 14.326], [6.421, 3.329, 14.33], [1.796, 0.636, 16.212], [5.096, 1.792, 16.22], [8.378, 2.918, 16.22], [5.74, 5.204, 16.222], [2.434, 4.074, 16.219], [9.043, 6.361, 16.224], [12.334, 7.483, 16.223], [9.042, 1.016, 18.099], [3.104, 2.158, 18.101], [6.404, 3.311, 18.108], [3.754, 5.579, 18.104], [9.686, 4.443, 18.104], [7.056, 6.728, 18.108], [10.355, 7.874, 18.105], [5.095, 7.114, 18.105], [3.777, 0.268, 18.104], [7.073, 1.402, 18.102], [4.426, 3.691, 18.103], [10.365, 2.536, 18.097], [7.728, 4.823, 18.104], [11.025, 5.966, 18.111], [1.79, 0.63, 19.996], [5.101, 1.786, 19.998], [8.39, 2.926, 19.999], [5.738, 5.215, 19.998], [2.444, 4.052, 20.001], [9.04, 6.347, 19.992], [12.33, 7.494, 19.998]]}}, {"contact_face": "(10-10)", "contact_strains_percent": [5.6, -2.6], "area_angstrom2": 65.5, "formula": "C69B44Si65Y25", "electron_barrier_eV": 2.11, "hole_barrier_eV": 1.02, "interface_energy_J_per_m2": 1.91, "rough_electron_barrier_at_the_opposite_face_eV": 1.84, "k_mesh": [6, 2, 1], "largest_force_eV_per_angstrom": 0.283, "relaxation_settled": true, "thickest_mixed_layer_angstrom": 0.8, "contact_atoms": 69, "contact_atoms_over_3.6_angstrom_from_the_semiconductors": 41, "structure_from_the_learned_potential": {"lattice_angstrom": [[4.614, 2.664, 0.0], [-6.152, 10.655, 0.0], [-5.167, 4.292, 35.409]], "species": ["B", "B", "B", "B", "B", "B", "B", "B", "B", "B", "Y", "Y", "Y", "B", "B", "B", "B", "C", "Y", "Y", "C", "C", "C", "C", "Si", "Si", "C", "Si", "Si", "Si", "C", "C", "C", "C", "C", "Si", "C", "C", "Si", "Si", "Si", "Si", "Si", "Si", "Si", "Si", "Si", "Si", "C", "C", "C", "C", "C", "C", "C", "C", "Si", "Si", "Si", "Si", "Si", "Si", "Si", "Si", "C", "C", "C", "C", "C", "C", "C", "C", "Si", "Si", "Si", "Si", "Si", "Si", "Si", "Si", "C", "C", "C", "C", "C", "C", "C", "C", "Si", "Si", "Si", "Si", "Si", "Si", "Si", "Si", "C", "C", "C", "C", "C", "C", "C", "C", "Si", "Si", "Si", "Si", "Si", "Si", "Si", "Si", "C", "C", "C", "C", "C", "C", "C", "C", "Si", "Si", "Si", "Si", "Si", "Si", "Si", "Si", "C", "C", "C", "C", "C", "C", "C", "C", "Si", "Si", "Si", "Si", "Si", "Si", "Si", "Si", "C", "C", "C", "C", "C", "C", "C", "C", "Y", "Y", "Y", "Y", "Y", "Si", "B", "B", "B", "B", "B", "B", "B", "B", "B", "B", "Y", "Y", "Y", "Y", "Y", "B", "B", "B", "B", "B", "B", "B", "B", "B", "B", "Y", "Y", "Y", "Y", "Y", "B", "B", "B", "B", "B", "B", "B", "B", "B", "B", "Y", "Y", "Y", "Y", "Y"], "cartesian_positions_angstrom": [[1.817, 3.633, -13.349], [-2.84, 9.402, -13.214], [0.211, 8.406, -13.127], [-1.321, 4.625, -13.108], [0.271, -0.14, -13.138], [3.302, 3.075, -12.468], [0.333, 4.122, -12.44], [-1.356, 8.918, -12.29], [-2.921, 5.166, -12.131], [-4.275, 9.943, -12.216], [-3.693, 7.532, -11.2], [2.547, 5.552, -10.991], [-2.004, 11.486, -10.918], [2.966, 3.06, -10.914], [0.405, 3.895, -10.865], [1.213, 7.839, -10.357], [-1.432, 8.896, -10.554], [-4.002, 9.874, -10.642], [-0.716, 6.211, -10.831], [0.834, 1.368, -10.762], [-0.094, 8.493, -9.791], [-2.874, 9.348, -9.871], [-0.15, 3.623, -9.631], [3.306, 3.275, -9.598], [-0.016, 8.827, -7.947], [-3.052, 8.972, -7.991], [-3.101, 7.139, -7.367], [-0.026, 3.568, -7.839], [3.11, 3.521, -7.819], [1.529, 6.248, -7.929], [-0.004, 1.796, -7.204], [-0.012, 7.078, -7.255], [1.549, 4.444, -7.283], [-1.512, 9.757, -7.272], [-4.603, 9.785, -7.285], [-1.571, 6.187, -7.904], [-1.567, 4.443, -7.211], [3.085, 1.762, -7.184], [1.538, 0.92, -7.847], [-1.534, 11.548, -7.869], [-3.073, 12.421, -5.314], [0.004, 1.784, -5.326], [-1.53, 9.762, -5.372], [-4.608, 9.768, -5.365], [-0.004, 7.095, -5.358], [-3.082, 7.117, -5.408], [1.54, 4.453, -5.359], [-1.555, 4.448, -5.334], [-1.527, 11.537, -4.722], [1.535, 0.883, -4.709], [0.008, 8.879, -4.742], [-3.073, 8.88, -4.741], [1.532, 6.215, -4.713], [-1.551, 6.228, -4.732], [3.072, 3.556, -4.716], [-0.0, 3.566, -4.72], [-1.538, 11.543, -2.832], [1.538, 0.888, -2.832], [0.0, 8.879, -2.832], [-3.076, 8.879, -2.832], [1.538, 6.215, -2.832], [-1.538, 6.215, -2.832], [3.076, 3.552, -2.832], [0.0, 3.552, -2.832], [0.0, 10.655, -2.209], [-3.076, 10.655, -2.209], [-3.076, 5.327, -2.209], [-1.538, 7.991, -2.209], [-1.538, 2.664, -2.209], [0.0, 5.327, -2.209], [0.0, 0.0, -2.209], [1.538, 2.664, -2.209], [0.0, 10.655, -0.315], [-3.076, 10.655, -0.315], [-3.076, 5.327, -0.315], [-1.538, 7.991, -0.315], [-1.538, 2.664, -0.315], [0.0, 5.327, -0.315], [0.0, 0.0, -0.315], [1.538, 2.664, -0.315], [-1.538, 11.543, 0.315], [1.538, 0.888, 0.315], [0.0, 8.879, 0.315], [-3.076, 8.879, 0.315], [1.538, 6.215, 0.315], [-1.538, 6.215, 0.315], [3.076, 3.552, 0.315], [0.0, 3.552, 0.315], [-1.538, 11.543, 2.203], [1.538, 0.888, 2.203], [0.0, 8.879, 2.203], [-3.076, 8.879, 2.203], [1.538, 6.215, 2.203], [-1.538, 6.215, 2.203], [3.076, 3.552, 2.203], [0.0, 3.552, 2.203], [-3.076, 12.431, 2.826], [0.0, 1.776, 2.826], [-1.538, 9.767, 2.826], [-4.614, 9.767, 2.826], [0.0, 7.103, 2.826], [-3.076, 7.103, 2.826], [1.538, 4.44, 2.826], [-1.538, 4.44, 2.826], [-3.076, 12.431, 4.724], [-0.002, 1.778, 4.725], [-1.538, 9.763, 4.725], [-4.614, 9.766, 4.722], [0.002, 7.104, 4.731], [-3.075, 7.101, 4.727], [1.536, 4.441, 4.728], [-1.537, 4.438, 4.727], [-1.538, 11.539, 5.342], [1.535, 0.889, 5.346], [0.002, 8.878, 5.36], [-3.079, 8.875, 5.35], [1.542, 6.215, 5.363], [-1.535, 6.211, 5.356], [3.072, 3.555, 5.353], [-0.001, 3.552, 5.359], [-1.538, 11.529, 7.233], [1.532, 0.886, 7.239], [-1.53, 6.21, 7.252], [3.069, 3.553, 7.248], [-3.09, 8.872, 7.248], [0.004, 3.549, 7.258], [1.552, 6.216, 7.264], [-0.003, 8.886, 7.263], [-1.55, 13.306, 7.825], [-3.08, 10.653, 7.835], [-1.544, 7.981, 7.846], [0.017, 5.328, 7.866], [1.536, 2.661, 7.863], [-3.071, 5.328, 7.877], [-0.011, 10.658, 7.877], [-1.528, 2.663, 7.894], [-1.58, 13.276, 9.716], [-1.583, 8.001, 9.744], [-3.122, 10.669, 9.742], [0.054, 5.314, 9.77], [-3.051, 5.372, 9.786], [1.532, 2.614, 9.783], [-1.491, 2.625, 9.825], [-4.633, 8.02, 9.831], [-4.662, 11.505, 10.352], [-0.033, 8.897, 10.364], [-3.084, 8.886, 10.374], [-1.492, 6.203, 10.406], [3.085, 3.509, 10.422], [-1.58, 11.542, 10.434], [0.035, 3.565, 10.448], [1.58, 6.23, 10.458], [-0.149, 7.282, 12.153], [-1.532, 4.358, 12.301], [-2.126, 10.072, 12.366], [-5.705, 10.858, 12.473], [1.748, 3.802, 12.468], [-3.579, 7.238, 12.917], [-3.338, 12.18, 13.851], [-0.358, 2.501, 13.856], [-4.782, 8.534, 13.941], [1.181, 6.146, 13.941], [-1.882, 7.476, 14.007], [1.22, 1.987, 14.556], [-1.78, 11.66, 14.592], [2.704, 5.645, 14.674], [-0.38, 6.737, 14.737], [-3.325, 7.999, 14.882], [-2.692, 5.44, 15.502], [-0.993, 9.274, 15.578], [-4.08, 10.365, 15.59], [3.526, 3.331, 15.581], [0.374, 4.334, 15.576], [-1.814, 11.63, 16.617], [-3.365, 7.903, 16.654], [2.732, 5.715, 16.604], [1.225, 2.016, 16.633], [-0.346, 6.786, 16.582], [-3.383, 12.155, 17.519], [-0.308, 11.105, 17.541], [1.209, 6.252, 17.503], [-0.322, 2.53, 17.517], [-1.837, 7.348, 17.534], [-5.694, 10.812, 18.484], [-2.598, 9.758, 18.475], [-1.109, 4.937, 18.451], [1.98, 3.875, 18.475], [0.466, 8.673, 18.457], [-3.39, 12.146, 19.445], [-0.309, 11.089, 19.425], [1.216, 6.27, 19.412], [-0.321, 2.541, 19.429], [-1.834, 7.345, 19.414], [1.218, 2.016, 20.375], [-1.874, 11.616, 20.387], [-0.287, 6.805, 20.366], [2.748, 5.732, 20.348], [-3.373, 7.894, 20.296], [3.525, 3.327, 21.376], [-4.168, 10.319, 21.364], [-2.623, 5.458, 21.36], [0.418, 4.405, 21.327], [-1.047, 9.225, 21.335]]}, "structure_relaxed_in_r2scan": {"lattice_angstrom": [[4.614, 2.664, 0.0], [-6.152, 10.655, 0.0], [-5.192, 4.355, 35.339]], "species": ["B", "B", "B", "B", "B", "B", "B", "B", "B", "B", "Y", "Y", "Y", "B", "B", "B", "B", "C", "Y", "Y", "C", "C", "C", "C", "Si", "Si", "C", "Si", "Si", "Si", "C", "C", "C", "C", "C", "Si", "C", "C", "Si", "Si", "Si", "Si", "Si", "Si", "Si", "Si", "Si", "Si", "C", "C", "C", "C", "C", "C", "C", "C", "Si", "Si", "Si", "Si", "Si", "Si", "Si", "Si", "C", "C", "C", "C", "C", "C", "C", "C", "Si", "Si", "Si", "Si", "Si", "Si", "Si", "Si", "C", "C", "C", "C", "C", "C", "C", "C", "Si", "Si", "Si", "Si", "Si", "Si", "Si", "Si", "C", "C", "C", "C", "C", "C", "C", "C", "Si", "Si", "Si", "Si", "Si", "Si", "Si", "Si", "C", "C", "C", "C", "C", "C", "C", "C", "Si", "Si", "Si", "Si", "Si", "Si", "Si", "Si", "C", "C", "C", "C", "C", "C", "C", "C", "Si", "Si", "Si", "Si", "Si", "Si", "Si", "Si", "C", "C", "C", "C", "C", "C", "C", "C", "Y", "Y", "Y", "Y", "Y", "Si", "B", "B", "B", "B", "B", "B", "B", "B", "B", "B", "Y", "Y", "Y", "Y", "Y", "B", "B", "B", "B", "B", "B", "B", "B", "B", "B", "Y", "Y", "Y", "Y", "Y", "B", "B", "B", "B", "B", "B", "B", "B", "B", "B", "Y", "Y", "Y", "Y", "Y"], "cartesian_positions_angstrom": [[1.791, 3.561, -13.298], [-2.837, 9.351, -13.199], [0.201, 8.355, -13.119], [-1.35, 4.579, -13.103], [0.285, -0.172, -13.134], [3.303, 3.008, -12.464], [0.284, 4.084, -12.43], [-1.35, 8.87, -12.286], [-2.916, 5.118, -12.12], [-4.29, 9.935, -12.196], [-3.682, 7.51, -11.196], [2.507, 5.515, -10.962], [-1.992, 11.467, -10.891], [3.146, 3.078, -10.906], [0.276, 3.926, -10.865], [1.249, 7.838, -10.309], [-1.415, 8.884, -10.533], [-3.984, 9.867, -10.626], [-0.702, 6.242, -10.862], [0.919, 1.467, -10.862], [-0.074, 8.498, -9.777], [-2.855, 9.331, -9.856], [-0.134, 3.633, -9.598], [3.282, 3.335, -9.577], [-0.021, 8.83, -7.914], [-3.055, 8.96, -7.952], [-3.102, 7.135, -7.35], [-0.04, 3.565, -7.8], [3.103, 3.523, -7.789], [1.523, 6.235, -7.914], [-0.008, 1.795, -7.194], [-0.02, 7.076, -7.256], [1.54, 4.438, -7.265], [-1.514, 9.757, -7.259], [-4.6, 9.797, -7.296], [-1.584, 6.189, -7.939], [-1.578, 4.447, -7.216], [3.093, 1.754, -7.204], [1.535, 0.929, -7.885], [-1.512, 11.539, -7.905], [-3.07, 12.412, -5.326], [0.007, 1.781, -5.319], [-1.526, 9.762, -5.366], [-4.607, 9.77, -5.374], [-0.01, 7.092, -5.359], [-3.082, 7.116, -5.4], [1.541, 4.449, -5.349], [-1.559, 4.447, -5.338], [-1.524, 11.538, -4.724], [1.537, 0.881, -4.711], [0.009, 8.875, -4.737], [-3.073, 8.882, -4.74], [1.529, 6.214, -4.713], [-1.553, 6.224, -4.729], [3.076, 3.548, -4.717], [-0.003, 3.564, -4.718], [-1.538, 11.543, -2.832], [1.538, 0.888, -2.832], [0.0, 8.879, -2.832], [-3.076, 8.879, -2.832], [1.538, 6.215, -2.832], [-1.538, 6.215, -2.832], [3.076, 3.552, -2.832], [0.0, 3.552, -2.832], [0.0, 10.655, -2.209], [-3.076, 10.655, -2.209], [-3.076, 5.327, -2.209], [-1.538, 7.991, -2.209], [-1.538, 2.664, -2.209], [0.0, 5.327, -2.209], [0.0, 0.0, -2.209], [1.538, 2.664, -2.209], [0.0, 10.655, -0.315], [-3.076, 10.655, -0.315], [-3.076, 5.327, -0.315], [-1.538, 7.991, -0.315], [-1.538, 2.664, -0.315], [0.0, 5.327, -0.315], [0.0, 0.0, -0.315], [1.538, 2.664, -0.315], [-1.538, 11.543, 0.315], [1.538, 0.888, 0.315], [0.0, 8.879, 0.315], [-3.076, 8.879, 0.315], [1.538, 6.215, 0.315], [-1.538, 6.215, 0.315], [3.076, 3.552, 0.315], [0.0, 3.552, 0.315], [-1.538, 11.543, 2.203], [1.538, 0.888, 2.203], [0.0, 8.879, 2.203], [-3.076, 8.879, 2.203], [1.538, 6.215, 2.203], [-1.538, 6.215, 2.203], [3.076, 3.552, 2.203], [0.0, 3.552, 2.203], [-3.076, 12.431, 2.826], [0.0, 1.776, 2.826], [-1.538, 9.767, 2.826], [-4.614, 9.767, 2.826], [0.0, 7.103, 2.826], [-3.076, 7.103, 2.826], [1.538, 4.44, 2.826], [-1.538, 4.44, 2.826], [-3.078, 12.431, 4.721], [-0.001, 1.778, 4.722], [-1.539, 9.766, 4.722], [-4.614, 9.764, 4.72], [0.002, 7.105, 4.726], [-3.078, 7.102, 4.723], [1.537, 4.438, 4.723], [-1.539, 4.439, 4.722], [-1.54, 11.542, 5.344], [1.535, 0.888, 5.348], [-0.001, 8.88, 5.358], [-3.077, 8.877, 5.352], [1.541, 6.213, 5.359], [-1.537, 6.212, 5.352], [3.075, 3.555, 5.354], [-0.002, 3.552, 5.358], [-1.538, 11.531, 7.231], [1.537, 0.889, 7.236], [-1.532, 6.212, 7.242], [3.071, 3.552, 7.244], [-3.089, 8.875, 7.246], [0.004, 3.551, 7.251], [1.549, 6.218, 7.252], [-0.007, 8.891, 7.255], [-1.543, 13.311, 7.83], [-3.079, 10.656, 7.845], [-1.543, 7.98, 7.847], [0.014, 5.329, 7.863], [1.537, 2.667, 7.871], [-3.075, 5.329, 7.872], [-0.011, 10.661, 7.881], [-1.53, 2.666, 7.89], [-1.572, 13.281, 9.706], [-1.592, 8.004, 9.737], [-3.119, 10.678, 9.745], [0.038, 5.318, 9.757], [-3.064, 5.368, 9.768], [1.538, 2.607, 9.778], [-1.495, 2.622, 9.806], [-4.635, 8.026, 9.822], [-4.652, 11.513, 10.386], [-0.036, 8.895, 10.365], [-3.086, 8.892, 10.373], [-1.507, 6.198, 10.414], [3.096, 3.515, 10.434], [-1.576, 11.556, 10.456], [0.03, 3.567, 10.454], [1.56, 6.224, 10.459], [-0.18, 7.289, 12.138], [-1.569, 4.336, 12.216], [-2.185, 10.052, 12.36], [-5.755, 10.788, 12.428], [1.71, 3.775, 12.41], [-3.634, 7.233, 12.959], [-3.403, 12.168, 13.872], [-0.383, 2.494, 13.894], [-4.836, 8.533, 13.937], [1.15, 6.16, 13.961], [-1.913, 7.506, 13.986], [1.178, 1.989, 14.536], [-1.845, 11.642, 14.634], [2.694, 5.686, 14.642], [-0.384, 6.769, 14.726], [-3.362, 8.015, 14.882], [-2.702, 5.461, 15.458], [-1.028, 9.282, 15.567], [-4.134, 10.363, 15.575], [3.473, 3.337, 15.556], [0.345, 4.353, 15.549], [-1.866, 11.622, 16.57], [-3.397, 7.914, 16.647], [2.708, 5.743, 16.585], [1.182, 2.029, 16.615], [-0.371, 6.809, 16.549], [-3.413, 12.167, 17.475], [-0.34, 11.113, 17.511], [1.172, 6.279, 17.458], [-0.36, 2.548, 17.474], [-1.868, 7.367, 17.504], [-5.732, 10.823, 18.431], [-2.635, 9.77, 18.43], [-1.131, 4.958, 18.405], [1.945, 3.897, 18.41], [0.428, 8.684, 18.421], [-3.43, 12.162, 19.395], [-0.354, 11.097, 19.382], [1.196, 6.29, 19.363], [-0.351, 2.559, 19.39], [-1.861, 7.364, 19.371], [1.186, 2.026, 20.312], [-1.912, 11.632, 20.322], [-0.308, 6.824, 20.309], [2.716, 5.746, 20.278], [-3.412, 7.904, 20.255], [3.485, 3.339, 21.33], [-4.209, 10.316, 21.304], [-2.632, 5.477, 21.284], [0.41, 4.44, 21.278], [-1.096, 9.229, 21.287]]}}, {"contact_face": "(10-10)", "contact_strains_percent": [6.4, -3.4], "area_angstrom2": 65.5, "formula": "C67B44Si64Y25", "electron_barrier_eV": 2.43, "hole_barrier_eV": 0.71, "interface_energy_J_per_m2": 1.86, "rough_electron_barrier_at_the_opposite_face_eV": 1.61, "k_mesh": [4, 4, 1], "largest_force_eV_per_angstrom": 0.077, "relaxation_settled": true, "thickest_mixed_layer_angstrom": 0.0, "contact_atoms": 69, "contact_atoms_over_3.6_angstrom_from_the_semiconductors": 48, "structure_from_the_learned_potential": {"lattice_angstrom": [[6.152, 5.327, 0.0], [-6.152, 5.327, 0.0], [3.052, -0.016, 35.048]], "species": ["B", "B", "B", "B", "B", "B", "B", "B", "B", "B", "Y", "Y", "Y", "Y", "Y", "B", "B", "B", "B", "C", "C", "C", "Si", "Si", "Si", "Si", "Si", "C", "Si", "C", "C", "C", "C", "Si", "C", "C", "C", "Si", "Si", "Si", "Si", "Si", "Si", "Si", "Si", "Si", "C", "C", "C", "C", "C", "C", "C", "C", "Si", "Si", "Si", "Si", "Si", "Si", "Si", "Si", "C", "C", "C", "C", "C", "C", "C", "C", "Si", "Si", "Si", "Si", "Si", "Si", "Si", "Si", "C", "C", "C", "C", "C", "C", "C", "C", "Si", "Si", "Si", "Si", "Si", "Si", "Si", "Si", "C", "C", "C", "C", "C", "C", "C", "C", "Si", "Si", "Si", "Si", "Si", "Si", "Si", "Si", "C", "C", "C", "C", "C", "C", "C", "C", "Si", "Si", "Si", "Si", "Si", "Si", "Si", "Si", "C", "C", "C", "C", "C", "C", "C", "C", "Si", "Si", "Si", "Si", "Si", "Si", "Si", "Si", "C", "C", "C", "C", "C", "C", "C", "C", "Y", "Y", "Y", "Y", "Y", "B", "B", "B", "B", "B", "B", "B", "B", "B", "B", "Y", "Y", "Y", "Y", "Y", "B", "B", "B", "B", "B", "B", "B", "B", "B", "B", "Y", "Y", "Y", "Y", "Y", "B", "B", "B", "B", "B", "B", "B", "B", "B", "B", "Y", "Y", "Y", "Y", "Y"], "cartesian_positions_angstrom": [[1.002, 7.001, -13.024], [4.775, 6.138, -12.986], [-0.139, 4.013, -12.927], [-2.53, 8.328, -12.886], [-3.685, 5.184, -12.736], [0.511, 5.605, -12.167], [4.214, 4.565, -12.075], [-0.815, 2.263, -12.063], [-3.085, 6.83, -11.898], [-4.124, 3.792, -11.625], [2.82, 6.699, -10.95], [1.574, 3.676, -10.837], [-1.82, 4.634, -10.705], [-0.313, 7.717, -10.592], [-5.368, 5.755, -10.664], [4.277, 4.626, -10.364], [-0.95, 2.102, -10.325], [-2.798, 7.224, -10.225], [-4.103, 3.619, -9.959], [4.723, 6.009, -9.683], [-2.473, 8.64, -9.641], [-0.254, 3.196, -9.593], [-3.19, 3.534, -8.01], [-1.614, 6.232, -7.954], [-0.031, 3.481, -7.851], [4.643, 6.186, -7.866], [3.189, 3.519, -7.853], [-0.012, 7.115, -7.386], [1.537, 6.187, -8.031], [-1.586, 4.439, -7.342], [3.062, 7.09, -7.32], [1.554, 4.407, -7.35], [-4.59, 4.458, -7.165], [0.062, 8.957, -7.862], [-3.066, 7.112, -7.18], [-0.005, 1.746, -7.168], [4.652, 4.449, -7.183], [-4.588, 6.233, -7.792], [-0.002, 1.769, -5.312], [1.543, 4.443, -5.4], [-4.605, 4.441, -5.307], [-3.073, 7.105, -5.315], [4.625, 4.444, -5.32], [3.069, 7.108, -5.395], [-1.559, 4.444, -5.395], [-0.004, 7.105, -5.401], [-4.612, 6.217, -4.69], [3.072, 3.56, -4.718], [-3.068, 3.546, -4.725], [-1.528, 6.213, -4.736], [0.005, 8.867, -4.716], [4.601, 6.221, -4.71], [-0.004, 3.568, -4.747], [1.532, 6.218, -4.762], [-4.614, 6.215, -2.832], [3.076, 3.552, -2.832], [-3.076, 3.552, -2.832], [-1.538, 6.215, -2.832], [0.0, 8.879, -2.832], [4.614, 6.215, -2.832], [0.0, 3.552, -2.832], [1.538, 6.215, -2.832], [-3.076, 5.327, -2.209], [-1.538, 7.991, -2.209], [-1.538, 2.664, -2.209], [0.0, 5.327, -2.209], [1.538, 7.991, -2.209], [0.0, 0.0, -2.209], [1.538, 2.664, -2.209], [3.076, 5.327, -2.209], [-3.076, 5.327, -0.315], [-1.538, 7.991, -0.315], [-1.538, 2.664, -0.315], [0.0, 5.327, -0.315], [1.538, 7.991, -0.315], [0.0, 0.0, -0.315], [1.538, 2.664, -0.315], [3.076, 5.327, -0.315], [-4.614, 6.215, 0.315], [3.076, 3.552, 0.315], [-3.076, 3.552, 0.315], [-1.538, 6.215, 0.315], [0.0, 8.879, 0.315], [4.614, 6.215, 0.315], [0.0, 3.552, 0.315], [1.538, 6.215, 0.315], [-4.614, 6.215, 2.203], [3.076, 3.552, 2.203], [-3.076, 3.552, 2.203], [-1.538, 6.215, 2.203], [0.0, 8.879, 2.203], [4.614, 6.215, 2.203], [0.0, 3.552, 2.203], [1.538, 6.215, 2.203], [0.0, 1.776, 2.826], [1.538, 4.44, 2.826], [-4.614, 4.44, 2.826], [-3.076, 7.103, 2.826], [4.614, 4.44, 2.826], [3.076, 7.103, 2.826], [-1.538, 4.44, 2.826], [0.0, 7.103, 2.826], [-0.004, 1.777, 4.73], [1.534, 4.437, 4.729], [-4.612, 4.44, 4.726], [-3.075, 7.105, 4.728], [4.612, 4.443, 4.73], [3.076, 7.098, 4.728], [-1.535, 4.436, 4.728], [0.003, 7.102, 4.726], [-4.616, 6.218, 5.346], [3.072, 3.554, 5.353], [-3.073, 3.545, 5.348], [-1.534, 6.212, 5.346], [0.001, 8.88, 5.346], [4.612, 6.217, 5.364], [-0.001, 3.549, 5.366], [1.538, 6.21, 5.356], [-0.002, 8.881, 7.242], [-4.622, 6.224, 7.242], [-3.069, 3.535, 7.245], [-1.534, 6.207, 7.242], [3.067, 3.56, 7.256], [1.543, 6.202, 7.261], [4.612, 6.219, 7.276], [0.003, 3.545, 7.28], [-3.087, 5.319, 7.809], [-1.548, 7.988, 7.822], [1.536, 7.982, 7.839], [0.003, -0.001, 7.856], [0.003, 5.323, 7.879], [1.545, 2.661, 7.881], [3.08, 5.329, 7.886], [-1.536, 2.666, 7.895], [-3.123, 5.308, 9.693], [-1.569, 7.958, 9.722], [1.498, 7.99, 9.743], [0.014, 10.614, 9.782], [-0.022, 5.345, 9.812], [1.582, 2.645, 9.83], [3.11, 5.343, 9.836], [-1.536, 2.692, 9.852], [-1.587, 6.206, 10.334], [-0.028, 8.838, 10.347], [-3.108, 3.575, 10.396], [-4.603, 6.187, 10.415], [4.646, 6.223, 10.43], [3.097, 3.573, 10.436], [1.55, 6.221, 10.437], [0.032, 3.536, 10.453], [-0.023, 1.438, 12.334], [1.26, 4.538, 12.348], [-1.38, 8.867, 12.397], [-2.664, 5.544, 12.421], [2.372, 7.67, 12.429], [-5.039, 4.532, 13.784], [2.339, 2.407, 13.781], [-0.119, 6.659, 13.801], [3.557, 5.604, 13.8], [-1.376, 3.469, 13.806], [-0.735, 5.066, 14.469], [0.482, 8.259, 14.501], [-1.952, 1.874, 14.527], [-4.43, 6.135, 14.541], [2.969, 4.001, 14.552], [0.492, 2.948, 15.491], [5.422, 5.072, 15.49], [-1.968, 7.189, 15.494], [1.717, 6.133, 15.5], [-3.205, 4.0, 15.504], [-4.427, 6.14, 16.495], [2.959, 4.003, 16.487], [-0.736, 5.071, 16.535], [-1.961, 1.874, 16.505], [0.492, 8.265, 16.507], [2.338, 2.4, 17.433], [3.568, 5.6, 17.429], [-0.128, 6.658, 17.449], [-1.347, 3.483, 17.456], [-5.04, 4.529, 17.436], [1.106, 4.531, 18.384], [2.338, 7.736, 18.382], [-1.36, 8.788, 18.371], [-2.586, 5.598, 18.398], [-0.121, 1.34, 18.372], [2.332, 2.4, 19.313], [3.556, 5.593, 19.291], [-0.116, 6.672, 19.343], [-1.355, 3.471, 19.359], [-5.027, 4.533, 19.306], [2.926, 3.985, 20.273], [-1.985, 1.871, 20.27], [0.505, 8.261, 20.284], [-0.718, 5.098, 20.351], [-4.43, 6.114, 20.253], [1.703, 6.152, 21.252], [-3.118, 4.015, 21.358], [5.428, 5.035, 21.18], [-1.962, 7.212, 21.275], [0.466, 2.956, 21.278]]}, "structure_relaxed_in_r2scan": {"lattice_angstrom": [[6.152, 5.327, 0.0], [-6.152, 5.327, 0.0], [3.066, 0.011, 34.993]], "species": ["B", "B", "B", "B", "B", "B", "B", "B", "B", "B", "Y", "Y", "Y", "Y", "Y", "B", "B", "B", "B", "C", "C", "C", "Si", "Si", "Si", "Si", "Si", "C", "Si", "C", "C", "C", "C", "Si", "C", "C", "C", "Si", "Si", "Si", "Si", "Si", "Si", "Si", "Si", "Si", "C", "C", "C", "C", "C", "C", "C", "C", "Si", "Si", "Si", "Si", "Si", "Si", "Si", "Si", "C", "C", "C", "C", "C", "C", "C", "C", "Si", "Si", "Si", "Si", "Si", "Si", "Si", "Si", "C", "C", "C", "C", "C", "C", "C", "C", "Si", "Si", "Si", "Si", "Si", "Si", "Si", "Si", "C", "C", "C", "C", "C", "C", "C", "C", "Si", "Si", "Si", "Si", "Si", "Si", "Si", "Si", "C", "C", "C", "C", "C", "C", "C", "C", "Si", "Si", "Si", "Si", "Si", "Si", "Si", "Si", "C", "C", "C", "C", "C", "C", "C", "C", "Si", "Si", "Si", "Si", "Si", "Si", "Si", "Si", "C", "C", "C", "C", "C", "C", "C", "C", "Y", "Y", "Y", "Y", "Y", "B", "B", "B", "B", "B", "B", "B", "B", "B", "B", "Y", "Y", "Y", "Y", "Y", "B", "B", "B", "B", "B", "B", "B", "B", "B", "B", "Y", "Y", "Y", "Y", "Y", "B", "B", "B", "B", "B", "B", "B", "B", "B", "B", "Y", "Y", "Y", "Y", "Y"], "cartesian_positions_angstrom": [[0.958, 6.939, -13.052], [4.794, 6.117, -12.989], [-0.167, 3.971, -12.936], [-2.54, 8.318, -12.905], [-3.714, 5.168, -12.711], [0.478, 5.561, -12.225], [4.228, 4.553, -12.075], [-0.81, 2.292, -12.073], [-3.123, 6.811, -11.901], [-4.138, 3.807, -11.611], [2.81, 6.703, -10.953], [1.519, 3.68, -10.832], [-1.862, 4.626, -10.682], [-0.34, 7.638, -10.505], [-5.443, 5.734, -10.676], [4.236, 4.61, -10.363], [-0.981, 2.107, -10.33], [-2.859, 7.228, -10.247], [-4.14, 3.611, -9.942], [4.673, 5.997, -9.68], [-2.53, 8.63, -9.658], [-0.31, 3.196, -9.591], [-3.184, 3.538, -7.96], [-1.584, 6.216, -7.938], [-0.031, 3.474, -7.843], [4.628, 6.187, -7.854], [3.18, 3.508, -7.848], [0.0, 7.116, -7.383], [1.548, 6.202, -8.027], [-1.581, 4.43, -7.321], [3.068, 7.1, -7.297], [1.556, 4.405, -7.355], [-4.593, 4.465, -7.164], [0.061, 8.962, -7.852], [-3.053, 7.099, -7.187], [0.006, 1.736, -7.184], [4.646, 4.443, -7.187], [-4.572, 6.234, -7.83], [0.004, 1.763, -5.322], [1.546, 4.438, -5.4], [-4.605, 4.448, -5.306], [-3.069, 7.104, -5.324], [4.626, 4.443, -5.323], [3.071, 7.106, -5.383], [-1.558, 4.441, -5.38], [-0.001, 7.108, -5.394], [-4.607, 6.22, -4.691], [3.075, 3.558, -4.72], [-3.071, 3.546, -4.72], [-1.526, 6.213, -4.736], [0.005, 8.871, -4.716], [4.606, 6.219, -4.712], [-0.001, 3.561, -4.75], [1.533, 6.215, -4.763], [-4.614, 6.215, -2.832], [3.076, 3.552, -2.832], [-3.076, 3.552, -2.832], [-1.538, 6.215, -2.832], [0.0, 8.879, -2.832], [4.614, 6.215, -2.832], [0.0, 3.552, -2.832], [1.538, 6.215, -2.832], [-3.076, 5.327, -2.209], [-1.538, 7.991, -2.209], [-1.538, 2.664, -2.209], [0.0, 5.327, -2.209], [1.538, 7.991, -2.209], [0.0, 0.0, -2.209], [1.538, 2.664, -2.209], [3.076, 5.327, -2.209], [-3.076, 5.327, -0.315], [-1.538, 7.991, -0.315], [-1.538, 2.664, -0.315], [0.0, 5.327, -0.315], [1.538, 7.991, -0.315], [0.0, 0.0, -0.315], [1.538, 2.664, -0.315], [3.076, 5.327, -0.315], [-4.614, 6.215, 0.315], [3.076, 3.552, 0.315], [-3.076, 3.552, 0.315], [-1.538, 6.215, 0.315], [0.0, 8.879, 0.315], [4.614, 6.215, 0.315], [0.0, 3.552, 0.315], [1.538, 6.215, 0.315], [-4.614, 6.215, 2.203], [3.076, 3.552, 2.203], [-3.076, 3.552, 2.203], [-1.538, 6.215, 2.203], [0.0, 8.879, 2.203], [4.614, 6.215, 2.203], [0.0, 3.552, 2.203], [1.538, 6.215, 2.203], [0.0, 1.776, 2.826], [1.538, 4.44, 2.826], [-4.614, 4.44, 2.826], [-3.076, 7.103, 2.826], [4.614, 4.44, 2.826], [3.076, 7.103, 2.826], [-1.538, 4.44, 2.826], [0.0, 7.103, 2.826], [-0.003, 1.778, 4.728], [1.535, 4.438, 4.727], [-4.612, 4.44, 4.725], [-3.075, 7.105, 4.726], [4.612, 4.443, 4.728], [3.076, 7.099, 4.727], [-1.535, 4.436, 4.726], [0.003, 7.102, 4.725], [-4.616, 6.219, 5.347], [3.073, 3.555, 5.352], [-3.073, 3.547, 5.349], [-1.534, 6.214, 5.348], [0.001, 8.881, 5.348], [4.613, 6.217, 5.362], [-0.001, 3.551, 5.365], [1.537, 6.211, 5.358], [-0.002, 8.883, 7.24], [-4.622, 6.224, 7.239], [-3.07, 3.539, 7.242], [-1.534, 6.211, 7.239], [3.069, 3.561, 7.248], [1.542, 6.204, 7.258], [4.613, 6.219, 7.267], [0.002, 3.548, 7.273], [-3.083, 5.324, 7.818], [-1.546, 7.994, 7.831], [1.54, 7.984, 7.846], [0.002, 0.002, 7.864], [0.002, 5.323, 7.888], [1.544, 2.664, 7.879], [3.079, 5.33, 7.882], [-1.535, 2.665, 7.894], [-3.122, 5.317, 9.686], [-1.566, 7.956, 9.715], [1.494, 7.999, 9.735], [0.017, 10.605, 9.778], [-0.035, 5.352, 9.81], [1.575, 2.641, 9.803], [3.099, 5.339, 9.81], [-1.547, 2.69, 9.831], [-1.584, 6.22, 10.358], [-0.02, 8.837, 10.365], [-3.101, 3.586, 10.41], [-4.604, 6.19, 10.432], [4.627, 6.211, 10.439], [3.081, 3.57, 10.448], [1.545, 6.222, 10.447], [0.021, 3.526, 10.466], [-0.049, 1.474, 12.249], [1.32, 4.516, 12.245], [-1.391, 8.856, 12.35], [-2.696, 5.537, 12.38], [2.36, 7.664, 12.372], [-5.04, 4.53, 13.786], [2.357, 2.396, 13.803], [-0.137, 6.662, 13.798], [3.569, 5.602, 13.82], [-1.382, 3.473, 13.812], [-0.74, 5.061, 14.479], [0.484, 8.258, 14.503], [-1.963, 1.869, 14.525], [-4.429, 6.138, 14.539], [2.966, 3.996, 14.552], [0.495, 2.945, 15.453], [5.432, 5.073, 15.452], [-1.965, 7.188, 15.463], [1.713, 6.132, 15.456], [-3.212, 3.994, 15.468], [-4.429, 6.137, 16.439], [2.95, 4.002, 16.442], [-0.738, 5.061, 16.452], [-1.968, 1.869, 16.448], [0.497, 8.26, 16.452], [2.335, 2.408, 17.392], [3.564, 5.594, 17.386], [-0.123, 6.668, 17.402], [-1.347, 3.475, 17.405], [-5.042, 4.524, 17.392], [1.112, 4.536, 18.316], [2.337, 7.732, 18.321], [-1.356, 8.799, 18.318], [-2.59, 5.601, 18.316], [-0.114, 1.336, 18.314], [2.322, 2.397, 19.251], [3.55, 5.591, 19.232], [-0.124, 6.671, 19.267], [-1.351, 3.476, 19.278], [-5.016, 4.533, 19.247], [2.909, 3.983, 20.214], [-1.985, 1.868, 20.196], [0.496, 8.268, 20.23], [-0.725, 5.092, 20.246], [-4.421, 6.123, 20.191], [1.671, 6.144, 21.194], [-3.082, 3.997, 21.324], [5.461, 5.051, 21.126], [-1.958, 7.214, 21.224], [0.47, 2.971, 21.216]]}}], "notes_on_the_results": {"notes": ["the search could add or remove atoms at the chemical potentials given, as if from a reservoir, and the interface energy includes what that gained; had the two crystals been their only source, with pure elements left over, the same cells would give 2.32 J/m², or less if those elements reacted in turn"]}, "run_times": ["structure search with the learned potential PET-MAD, 7 runs (84 to 241 atoms): 461 to 1,031 s each on 16 vCPUs (AMD EPYC, Intel Xeon).", "r²SCAN relaxation in our DFT code, 3 runs (200 to 232 atoms): 116 to 1,355 s each on 16 vCPUs (AMD EPYC).", "r²SCAN single point in our DFT code (232 atoms): 475 s on 16 vCPUs (AMD EPYC).", "r²SCAN single point in our DFT code, 2 runs (200 to 203 atoms): 177 to 196 s each on 16 vCPUs (AMD EPYC)."]}